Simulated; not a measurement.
{"formula": "C8H11N3O4Zn", "space_group": "P-1", "property": "band gap", "method": {"name": "HSE06, without phonons or spin–orbit coupling, but for the values that name the coupling", "program": "dft", "known_error": "In our tests on crystals of molecules or rare-gas atoms, HSE06's gap was 2 to 4.6 eV narrower than our G₀W₀'s and 3.8 narrower than one measured band gap, though 0.3 above one edge of absorption."}, "notes": ["Coordinates of k are in the reciprocal axes of the conventional cell."], "values": {"band_gap_eV": 4.16, "gap_type": "direct", "valence_top_at": "zone-boundary point k = (0.5, −0.5, 0)", "conduction_bottom_at": "zone-boundary point k = (0.5, −0.5, 0)", "least_direct_gap_eV": 4.16, "band_gap_with_spin_orbit_eV": 4.16}, "structure": {"cell": {"a": 7.41, "b": 8.291, "c": 8.926, "alpha": 97.64, "beta": 107.62, "gamma": 102.46}, "sites": [["Zn", "2i", 0.0794, 0.0943, 0.3953], ["C", "2i", 0.0309, 0.7214, 0.3525], ["C", "2i", 0.0484, 0.5616, 0.2632], ["C", "2i", 0.2025, 0.2552, 0.1394], ["C", "2i", 0.3325, 0.0374, 0.7245], ["C", "2i", 0.4178, 0.6088, 0.6687], ["C", "2i", 0.4467, 0.2977, 0.3852], ["C", "2i", 0.4581, 0.9188, 0.164], ["C", "2i", 0.4879, 0.589, 0.8266], ["O", "2i", 0.0229, 0.285, 0.5271], ["O", "2i", 0.072, 0.8537, 0.2989], ["O", "2i", 0.1987, 0.9522, 0.7656], ["O", "2i", 0.3016, 0.0906, 0.5958], ["N", "2i", 0.0149, 0.1926, 0.0448], ["N", "2i", 0.2574, 0.2295, 0.2925], ["N", "2i", 0.3268, 0.3442, 0.0772], ["H", "2i", 0.0191, 0.8109, 0.0753], ["H", "2i", 0.0164, 0.4559, 0.32], ["H", "2i", 0.0524, 0.4672, 0.8609], ["H", "2i", 0.0844, 0.8747, 0.9142], ["H", "2i", 0.1967, 0.5823, 0.2574], ["H", "2i", 0.2662, 0.5527, 0.5927], ["H", "2i", 0.3576, 0.8956, 0.2307], ["H", "2i", 0.391, 0.5151, 0.8779], ["H", "2i", 0.4323, 1.0178, 0.098], ["H", "2i", 0.4307, 0.8034, 0.0757], ["H", "2i", 0.4853, 0.2725, 0.5054]], "relaxed_in": "r²SCAN+rVV10", "starting_structure": "a measured one from the Crystallography Open Database"}, "ground_state": {"method": "r²SCAN+rVV10", "program": "dft", "energy_above_hull_meV_per_atom": 135, "band_gap_eV": 3.29, "magnetic_order": "none"}, "notes_on_the_results": {"notes": ["Spin–orbit coupling doesn't change the gap in r²SCAN on this structure, and so is taken not to change HSE06's.", "The remaining notes are on the crystal's structure and ground state.", "Its volume ends 6% smaller than in the measured structure from which it began. The calculation leaves out thermal and zero-point expansion."]}, "run_times": {"this_property": ["HSE06 single point with band energies (54 atoms, 12 k-points, bands at 6 k-points): 25 s on 16 vCPUs (AMD EPYC).", "r²SCAN single point, 2 runs (54 atoms): 12 s (3×3×3 k-mesh) and 21 s (96 k-points) on 16 vCPUs (AMD EPYC).", "r²SCAN single point with band energies, 3 runs (54 atoms, 3×3×3 k-mesh): from 8 s (bands at 15 k-points) to 27 s (bands at 94 k-points) on 16 vCPUs (AMD EPYC), summing to 47 s.", "r²SCAN+SOC single point with band energies (54 atoms, 3×3×3 k-mesh, with a search for the band edges over many further k-points): 23 s on 16 vCPUs (AMD EPYC).", "Together these used 34 vCPU-minutes.", "Of these, the runs added for a study of the band edges with spin–orbit coupling (methods run: r²SCAN, r²SCAN+SOC) used 27 vCPU-minutes.", "A calculation may also rest on runs that weren't added for it."]}}